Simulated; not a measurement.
{"formula": "CsRu(NH3)6(ClO4)2Cl2", "space_group": "R-3", "property": "electric field gradients and quadrupole couplings", "method": {"name": "r²SCAN+rVV10", "program": "dft", "known_error": "In our tests on 74 crystals, none a known magnet or with a U, 83 quadrupole couplings lay typically 10% from the measured ones, but small ones can be far off, and in four salts with nearly degenerate d orbitals Fe's Mössbauer splittings were mostly 1.6 to 3 times too large."}, "notes": ["The gradients are for atoms at rest. Vzz is the tensor's principal value of largest size. A coupling is the size of eQVzz/h, for the isotope's tabulated quadrupole moment Q (Stone, IAEA, INDC(NDS)-0833, 2021). A site's number counts its element's sites in the structure's order.", "The gradients are those of the magnetic state, whose order, uneven filling of the orbitals or slight distortion can give a site a gradient or an asymmetry that the structure's symmetry forbids. Where it makes a site's atoms differ, the largest is given. An NQR line leaves out the hyperfine field of that order, which would split it.", "Our tests had no ²H, and no ¹⁴N in a molecule. Where water or a CH₃, NH₃ or NH₄ group turns, a measured coupling is an average, and can be far smaller.", "The remaining notes are on the crystal's structure and ground state.", "Without a U, the gap in r²SCAN+rVV10 of a compound with moments on an open d shell can be several times too narrow.", "r²SCAN+rVV10 can choose the wrong magnetic order, or give one to a crystal that really has none."], "caution": "The crystal's structure or ground state is in some doubt; see the notes after the results.", "values": {"sites": {"Cs": {"Vzz_1e21_V_per_m2": 2.73, "asymmetry": 0.0, "isotope": "133Cs", "quadrupole_coupling_size_MHz": 0.227, "highest_NQR_line_MHz": 0.049}, "Ru": {"Vzz_1e21_V_per_m2": 23.0, "asymmetry": 0.0, "isotope": "101Ru", "quadrupole_coupling_size_MHz": 255, "highest_NQR_line_MHz": 76.6}, "O1": {"Vzz_1e21_V_per_m2": 19.7, "asymmetry": 0.0, "isotope": "17O", "quadrupole_coupling_size_MHz": 12.2, "highest_NQR_line_MHz": 3.65}, "O2": {"Vzz_1e21_V_per_m2": 19.7, "asymmetry": 0.01, "isotope": "17O", "quadrupole_coupling_size_MHz": 12.2, "highest_NQR_line_MHz": 3.65}, "N": {"Vzz_1e21_V_per_m2": -3.54, "asymmetry": 0.07, "isotope": "14N", "quadrupole_coupling_size_MHz": 1.75, "highest_NQR_line_MHz": 1.34}, "H1": {"Vzz_1e21_V_per_m2": 3.16, "asymmetry": 0.06, "isotope": "2H", "quadrupole_coupling_size_MHz": 0.219, "highest_NQR_line_MHz": 0.167}, "H2": {"Vzz_1e21_V_per_m2": 3.24, "asymmetry": 0.04, "isotope": "2H", "quadrupole_coupling_size_MHz": 0.224, "highest_NQR_line_MHz": 0.17}, "H3": {"Vzz_1e21_V_per_m2": 3.38, "asymmetry": 0.05, "isotope": "2H", "quadrupole_coupling_size_MHz": 0.233, "highest_NQR_line_MHz": 0.178}, "Cl1": {"Vzz_1e21_V_per_m2": 0.26, "asymmetry": 0.0, "Vzz_axis": "along c", "isotope": "35Cl", "quadrupole_coupling_size_MHz": 0.508, "highest_NQR_line_MHz": 0.254}, "Cl2": {"Vzz_1e21_V_per_m2": 0.135, "asymmetry": 0.0, "Vzz_axis": "along c (towards a neighbouring O)", "isotope": "35Cl", "quadrupole_coupling_size_MHz": 0.266, "highest_NQR_line_MHz": 0.133}}}, "structure": {"cell": {"a": 7.268, "c": 27.023}, "sites": [["Cs", "3a", 0, 0, 0], ["Ru", "3b", 0, 0, 0.5], ["O", "6c", 0, 0, 0.3655], ["O", "18f", 0.0687, 0.2125, 0.7062], ["N", "18f", 0.0614, 0.5757, 0.1227], ["H", "18f", 0.0332, 0.3307, 0.5507], ["H", "18f", 0.0725, 0.5371, 0.8598], ["H", "18f", 0.0666, 0.5149, 0.0891], ["Cl", "6c", 0, 0, 0.1295], ["Cl", "6c", 0, 0, 0.3118]], "relaxed_in": "r²SCAN+rVV10", "starting_structure": "a measured one from the Crystallography Open Database"}, "ground_state": {"method": "r²SCAN+rVV10", "program": "dft", "energy_above_hull_meV_per_atom": 403, "magnetic_order": "ferromagnetic", "kind_of_order_is_decided_in_this_method": false}, "notes_on_the_results": {"notes": ["By Löwdin's projections, Cl1's p orbital along the axis of Vzz holds 1.87 electrons, and the two across it 1.89 each on average; Cl2's p orbital along the axis of Vzz holds 1.01 electrons, and the two across it 1.01 each on average. These counts move charge from anions to cations, so they compare only between sites with like neighbours, and to about 0.03 electron. In our tests an imbalance of under 0.2 electron followed the gradient poorly.", "The remaining notes are on the crystal's structure and ground state.", "The magnetic order is undecided, since the lowest states are too close to rank with confidence. The spins lie 7.3 Å or more apart and hardly couple, so they would be paramagnetic at all but the lowest temperatures.", "The ground state leaves out spin–orbit coupling, which is strong on Ru, and can change or remove the moments, and with them the order and any gap."]}, "run_times": {"this_property": ["r²SCAN+rVV10 single point with electric field gradients (38 atoms, 100 k-points, spin-polarised): 37 s on 16 vCPUs (AMD EPYC).", "r²SCAN+rVV10 single point (38 atoms, 100 k-points, spin-polarised): 41 s on 16 vCPUs (AMD EPYC).", "Together these used 21 vCPU-minutes."]}}